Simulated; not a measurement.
{"formula": "Ca8AsP3I4", "space_group": "R-3m", "property": "point defect", "of": {"defect": "I vacancy", "site": ["I", "9d", 0.5, 0, 0.5]}, "method": {"name": "r²SCAN+rVV10 supercell at one k-point, searched from several starting structures in PBEsol, corrected for its size, and set against HSE06's band edges", "program": "VASP 6.6.1, with our DFT code for the band edges and the permittivity, and pydefect 0.10.1 for the correction", "known_error": "Seven anion vacancies' levels were 0.6 eV from measured ones on average; formation energies were 0.5 eV off for Schottky and Frenkel pairs, nearly all in halides, and a like calculation of neutral oxygen vacancies was 0.8 eV off."}, "notes": ["Charges from +1 to −1 were calculated, in a supercell of 64 atoms whose images lie 12.4 Å apart. There, at one mean-value k-point, away from Γ, VASP relaxed seven defect structures with PBEsol, and then, with r²SCAN+rVV10, the best at each charge that the defect held. A relaxation stops, often at its first step in the second functional, once it is predicted to gain under 4 meV more in the first or 8 meV in the second, and that gain is counted. One that runs out of steps may have up to 50 meV left. The size correction (after Kumagai and Oba) uses a static permittivity of 9.9 to 11.7 by axis. Of two sites it is on the one that is lowest at a charge of +1, by 0.12 eV in PBEsol. Its other charges were started only there, and on another site its levels may differ.", "The remaining notes are on the crystal's structure and ground state.", "The gap in r²SCAN+rVV10 is typically 20 to 30% too narrow, by our tests."], "values": {"host_band_gap_eV": 2.27, "stable_charges": [1, 0], "transition_levels": [{"charges": "+1/0", "above_valence_band_eV": 1.32, "below_conduction_band_eV": 0.94}], "formation_energy_with_fermi_level_at_valence_band_top_eV": {"+1": -0.53, "0": 0.79, "-1": 3.1}, "formation_energy_with_fermi_level_in_mid_gap_eV": 0.6, "growth_for_these_energies": {"favours_the_defect": "most", "chemical_potentials_from_elements_at_0_K_eV": {"I": -3.08}, "in_equilibrium_with": ["elemental Ca", "solid Ca₂AsI from the Materials Project", "solid Ca₅As₃ from the Materials Project"]}, "opposite_growth": {"chemical_potentials_from_elements_at_0_K_eV": {"I": -1.76}, "in_equilibrium_with": ["solid Ca₂AsI from the Materials Project", "solid Ca₂PI from the Materials Project", "solid Ca₅P₈ from the Materials Project", "solid Ca₃AsI₃ from the Materials Project"], "adds_to_formation_energy_eV": 1.32}, "unpaired_electrons": {"+1": 0, "0": 1}, "capture_of_a_carrier": {"charge_before": 0, "captures": "hole", "zero_phonon_line_eV": 1.32, "relaxation_energy_eV": 0.38, "mean_phonon_energy_meV": 25, "huang_rhys_factor": 15.3, "classical_barrier_to_nonradiative_capture_eV": 0.58, "emission_peak_if_radiative_eV": 0.94, "emission_width_at_300_K_eV": 0.34}}, "structure": {"cell": {"a": 8.6, "c": 22.118}, "sites": [["Ca", "6c", 0, 0, 0.2697], ["Ca", "18h", 0.1648, 0.8352, 0.6026], ["As", "3a", 0, 0, 0], ["P", "9e", 0.5, 0, 0], ["I", "3b", 0, 0, 0.5], ["I", "9d", 0.5, 0, 0.5]], "relaxed_in": "r²SCAN+rVV10", "starting_structure": "a calculated one from the Alexandria database"}, "ground_state": {"method": "r²SCAN+rVV10", "program": "our DFT code", "energy_above_hull_meV_per_atom": 1, "magnetic_order": "none"}, "notes_on_the_results": {"notes": ["Aligned by the mean electrostatic potential, HSE06's valence-band top lies 0.25 eV below r²SCAN+rVV10's, and its conduction-band bottom 0.19 eV above r²SCAN+rVV10's, whose gap is 1.83 eV with the supercell's settings. These values leave out spin–orbit coupling, which narrows the ground state's gap by 0.06 eV. Unless it is said below, a deep level stays put while those edges move, so its depth changes by that edge's shift.", "No negative state was found to be stable in the gap (though the crossing (0/−1) lies only 0.04 eV inside the conduction band).", "At a charge of +1, its 6 nearest Ca (at first 3.37 Å away) move about 0.1 Å outwards. At a charge of 0, with one unpaired electron, its 6 nearest Ca (at first 3.37 Å away) move by under 0.05 Å on average.", "At a charge of 0 the defect can capture a hole from the valence-band top, which frees 1.32 eV. The atoms then move, by 2.4 amu^½ Å in mass-weighted distance, and give 0.38 eV to phonons, so the emission peaks at 0.94 eV. Of that relaxation, 0.16 eV is the correction for the cell's size, mostly for the ions' polarisation beyond it. The motion and its forces are only those within the cell. By the forces that set off that motion, the phonons' mean energy is 25 meV, and so the Huang–Rhys factor is 15. That makes the band 0.23 eV wide at half its height in the cold, and 0.34 eV at 300 K. The two states' parabolas cross 0.58 eV up, which is the classical barrier to capture without light. Any error in HSE06's gap passes into these energies. Stiff modes rule the phonons' mean energy, so the Huang–Rhys factor is a lower bound. In our tests in GaN, this method's emission peaks were 0.15 to 0.9 eV too low.", "I₂ is taken as no richer than at 1000 K and 1 bar, and all else is at 0 K. With the Fermi level less than 0.53 eV above the valence-band top its energy is below zero, so it would form until it had pushed the Fermi level back."]}, "run_times": {"this_property": ["Our DFT code, r²SCAN single point, 2 runs (16 atoms): 11 s (25 k-points) and 24 s (108 k-points) on 4 vCPUs (Intel Xeon).", "Our DFT code, r²SCAN single point with band energies (16 atoms, 25 k-points, bands at 35 k-points): 10 s on 16 vCPUs (Intel Xeon).", "Our DFT code, r²SCAN single point with band energies, 2 runs (16 atoms): 10 s (25 k-points, bands at 3 k-points) and 22 s (50 k-points, bands at 4 k-points) on 4 vCPUs (Intel Xeon).", "Our DFT code, HSE06 single point (16 atoms, 25 k-points): 54 s on 16 vCPUs (Intel Xeon).", "Our DFT code, r²SCAN DFPT Γ-point phonons, permittivity and Born charges with their ground state (16 atoms, 50 k-points, further k-points of its own for the field's response): 1.8 min on 16 vCPUs (Intel Xeon).", "pydefect, finite-size charge corrections, 9 runs: 1 to 3 s each on 4 vCPUs (AMD EPYC), summing to 18 s.", "Its runs, timed or not, include those on the perfect crystal, and any on an element, but not those behind its hull of competing phases."]}}